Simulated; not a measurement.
{"formula": "Sn3S4", "space_group": "C2/m", "property": "relaxed structure and formation energy", "method": {"name": "r²SCAN+rVV10", "program": "dft", "known_error": "On layered crystals in our tests, it missed measured formation enthalpies by 0.08 eV per atom and volumes by 1.9% on average. Its competing phases and elements may have used any of our builds. Put on one zero, their energies agreed within 0.13 meV per atom in nine of ten, but about one magnetic run in fifty ended in another state."}, "notes": ["The values with spin–orbit coupling rest on a further run, with no atom moved. All the others leave it out.", "The hull is built from a list of measured and predicted phases of these elements, in the same method. Most of those were relaxed by a learned potential and then loosely by DFT, which in a few left the potential's cell as it was.", "A label such as Sn1 counts that element's sites, in the structure's order.", "The formation energy is relative to grey Sn and orthorhombic S₈.", "Our list of phases has no other structure of this formula, so none was compared."], "caution": "Some of these results are doubtful; see the notes after them.", "structure": {"cell": {"a": 15.052, "b": 3.766, "c": 6.293, "beta": 108.37}, "sites": [["Sn", "2a", 0, 0, 0], ["Sn", "4i", 0.2588, 0, 0.2745], ["S", "4i", 0.1462, 0, 0.8425], ["S", "4i", 0.4189, 0, 0.7339]], "relaxed_in": "r²SCAN+rVV10", "before_relaxation": {"source": "a calculated one from the Alexandria database", "space_group": "C2/m", "cell": {"a": 15.065, "b": 3.839, "c": 6.848, "beta": 113.34}, "sites": [["Sn", "2a", 0, 0, 0], ["Sn", "4i", 0.2631, 0, 0.2565], ["S", "4i", 0.1381, 0, 0.8383], ["S", "4i", 0.4013, 0, 0.7456]]}}, "values": {"formation_energy_eV_per_atom": -0.433, "energy_above_hull_meV_per_atom": 90, "cohesive_energy_eV_per_atom": 3.68, "band_gap_eV": 0.46, "gap_is_direct": true, "least_direct_gap_eV": 0.46, "density_g_per_cm3": 4.75, "volume_Å3_per_atom": 24.18, "magnetic_order": "none", "formation_energy_with_spin_orbit_eV_per_atom": -0.424, "band_gap_with_spin_orbit_eV": 0.46, "least_direct_gap_with_spin_orbit_eV": 0.46, "dimensions_of_bonding": 2, "is_polar": false, "nearest_neighbours_Å": {"Sn–S": 2.56}, "neighbours": {"Sn1": "6 S (4 at 2.56 and 2 at 2.68 Å) [SnS₆ octahedron, angles 85 to 95°]", "Sn2": "6 S (3 at 2.61 to 2.71 and 3 at 3.13 to 3.26 Å)", "S1": "4 Sn (2 at 2.61, 1 at 2.68 and 1 at 2.71 Å)", "S2": "5 Sn (2 at 2.56, 1 at 3.13 and 2 at 3.26 Å, the nearest two 95° apart)"}, "shortest_distances_of_other_pairs_Å": {"Sn–Sn": 3.49}, "lowest_mixture_of_other_formulas": [{"formula": "Sn2S3", "space_group": "Pnma", "share_of_atoms": 0.714, "formation_energy_eV_per_atom": -0.523, "structure_is_from": "the Materials Project"}, {"formula": "SnS", "space_group": "Pnma", "share_of_atoms": 0.286, "formation_energy_eV_per_atom": -0.522, "structure_is_from": "the Materials Project"}], "energy_above_that_mixture_meV_per_atom": 90}, "notes_on_the_results": {"notes": ["DFT reaches this structure both by itself and after a learned potential has taken the relaxation's first steps. No distortion of lower symmetry was looked for, except any that an order of spins or orbitals brings, so the crystal may be unstable against one.", "With a gap as narrow as this crystal's, r²SCAN+rVV10 can put the wrong valley lowest, as it does in Ge.", "Through its 6 S, Sn1 shares faces with 2 Sn, edges with 2 Sn, and corners with 12 Sn (Sn–S–Sn 131 to 134°). Through its 6 S, Sn2 shares a face with 1 Sn, edges with 6 Sn, and corners with 6 Sn (Sn–S–Sn 131 to 134°).", "The strongest bonds, judged by their lengths, form layers, and the shortest contact between those is Sn–S at 3.13 Å.", "No moments survive from a start with parallel spins.", "The band gap is direct, at the zone-boundary point k = (1, 0, −0.5). Here k is in the reciprocal axes of the conventional cell.", "In r²SCAN+rVV10, a gap as narrow as this crystal's is often half the real one, or less."]}, "run_times": {"relaxation_and_ground_state": ["The learned potential PET-MAD, first guess at the structure, which DFT may not use (7 atoms): 23 s on 4 vCPUs (AMD EPYC).", "r²SCAN+rVV10 single point, 3 runs (7 atoms): from 7 s (60 k-points, spin-polarised) to 10 s (80 k-points) on 4 vCPUs, summing to 25 s.", "r²SCAN+rVV10 relaxation, 2 runs (7 atoms): 9 s (225 k-points, 6 steps) and 10 s (120 k-points, 10 steps) on 16 vCPUs (AMD EPYC).", "r²SCAN+rVV10 relaxation, 2 runs (7 atoms): 9 s (48 k-points, 7 steps) and 11 s (60 k-points, 5 steps) on 4 vCPUs (AMD EPYC).", "r²SCAN+rVV10 single point with band energies (7 atoms, 135 k-points, bands at 226 k-points): 9 s on 16 vCPUs (AMD EPYC).", "r²SCAN+rVV10 single point with band energies (7 atoms, 135 k-points, bands at 22 k-points): 12 s on 4 vCPUs (Intel Xeon).", "r²SCAN+rVV10+SOC single point with band energies (7 atoms, 80 k-points, bands at 11 k-points): 5 s on 16 vCPUs (AMD EPYC).", "Together these used 14 vCPU-minutes."]}}